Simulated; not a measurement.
{"formula": "Ba3Sr3In2Ga", "space_group": "P-62m", "property": "orbital make-up of the electronic states", "method": {"name": "r²SCAN, with Löwdin's projections of the states", "program": "our DFT code", "known_error": "In our tests on 61 crystals, our DFT code and VASP agreed within 0.05 eV on a centre and 1 point on a share nine times in ten, but another choice of orbitals often changes a share by 10 to 60% of itself, and typically moves a centre by 0.1 eV, or by 0.3 for an early metal's d and 0.7 for a metal's p."}, "notes": ["Our DFT code projects the states on free atoms' orbitals, made orthogonal by Löwdin's method, and our own script averages over energy, so counts and shares are approximate.", "A shell's centre is the mean energy of the middle 80% of its filled states, over all its element's atoms, and its marks are the means around their 10% and 90% points. Its count includes its share of the bonds, so a formally empty shell has one too.", "Energies are from the Fermi level, and states are counted down to −17 eV. A shell may have gaps between its marks, so its centre is a mean and needn't be a level. Weight in a distant band can pull a mark far out, and the centre too.", "Densities of states are of both spins, and are converged to about 5%, except beside narrow peaks and in dips. Those at the Fermi level are averaged over about 0.1 eV, so beside a steep edge they take in its tail.", "The rest of the states lies in shells that aren't named, such as most elements' outer s, or in no orbital, as between the atoms. Most metals' empty p shells aren't projected on, so their neighbours' counts and shares take in part of that weight.", "The empty d shells of Ba and Sr are projected on for the shares, and not for the counts.", "The d shells of Ba and Sr are wide enough to take in part of the neighbours' states, so their weight at the Fermi level can be too high.", "These states are calculated without spin–orbit coupling, which would split Ba 5p and In 5p."], "caution": "The crystal's structure or ground state is in some doubt; see the notes after the results.", "structure": {"cell": {"a": 9.449, "c": 4.89}, "sites": [["Ba", "3f", 0.2484, 0, 0], ["Sr", "3g", 0.5887, 0, 0.5], ["In", "2c", "1/3", "2/3", 0], ["Ga", "1b", 0, 0, 0.5]], "relaxed_in": "r²SCAN", "starting_structure": "a calculated one from the Alexandria database"}, "values": {"filled_shells": {"Ba 5p": {"electrons_per_atom": 6.0, "centre_eV": -14.18, "lower_mark_eV": -14.5, "upper_mark_eV": -14.0}, "In 5s": {"electrons_per_atom": 1.7, "centre_eV": -4.97, "lower_mark_eV": -5.4, "upper_mark_eV": -3.4}, "In 5p": {"electrons_per_atom": 3.3, "centre_eV": -0.89, "lower_mark_eV": -1.9, "upper_mark_eV": -0.2}, "Ga 4s": {"electrons_per_atom": 1.7, "centre_eV": -5.48, "lower_mark_eV": -5.9, "upper_mark_eV": -4.7}, "Ga 4p": {"electrons_per_atom": 3.4, "centre_eV": -0.9, "lower_mark_eV": -3.1, "upper_mark_eV": -0.3}}, "states_at_the_fermi_level_per_eV_per_atom": 0.48, "mean_states_per_eV_per_atom_in_ranges_from_the_fermi_level": {"−1.5 to 0 eV": 0.81, "−0.3 to 0 eV": 0.64, "0 to 0.3 eV": 0.79, "0 to 1.5 eV": 1.09}, "shares_at_the_fermi_level_percent": {"Ba 5d": 30, "In 5p": 30, "Sr 4d": 22, "Ga 4p": 8, "In 5s": 1, "the rest": 8}, "states_at_the_fermi_level_per_eV_per_atom_of_its_element": {"Ba 5d": 0.44, "Sr 4d": 0.32, "In 5s": 0.012, "In 5p": 0.66, "Ga 4s": 0.011, "Ga 4p": 0.37}}, "ground_state": {"method": "r²SCAN", "program": "our DFT code", "energy_above_hull_meV_per_atom": 82, "magnetic_order": "ferromagnetic"}, "notes_on_the_results": {"notes": ["Within 1.5 eV of the Fermi level the density of states, per eV and atom and averaged over about 0.1 eV, is highest (1.83) at +0.75 eV. Within 1.5 eV of the Fermi level it is lowest (0.36) at +0.45 eV.", "The remaining notes are on the crystal's structure and ground state.", "DFT often gives a metal weak moments that the real one lacks, so this one's may not be real."]}, "run_times": {"this_property": ["Our DFT code, r²SCAN single point with density of states, 4 runs (9 atoms, 896-point k-mesh for the density of states, spin-polarised): from 49 s (175 k-points) to 97 s (539 k-points) on 16 vCPUs (AMD EPYC), summing to 5.0 min.", "Of these, the runs added for the analysis of the shells (methods run: r²SCAN) used 43 vCPU-minutes.", "Of these, the runs added for the analysis of the Fermi level (methods run: r²SCAN) used 37 vCPU-minutes.", "A calculation may also rest on runs that weren't added for it."]}}